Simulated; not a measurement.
{"formula": "SrPd2S3", "space_group": "P4_12_12", "property": "electric field gradients and quadrupole couplings", "method": {"name": "r²SCAN", "program": "dft", "known_error": "In our tests on 74 crystals, 83 quadrupole couplings of various elements lay typically 10% from the measured ones, and within 25% four times in five, though small ones can be far off."}, "notes": ["The gradients are for atoms at rest. Vzz is the tensor's principal value of largest size. A coupling is the size of eQVzz/h, for the isotope's tabulated quadrupole moment Q (Stone, IAEA, INDC(NDS)-0833, 2021). A site's number counts its element's sites in the structure's order.", "The remaining notes are on the crystal's structure and ground state.", "The gap in r²SCAN is typically 20 to 30% too narrow, by our tests."], "caution": "The crystal's structure or ground state is in some doubt; see the notes after the results.", "structure": {"cell": {"a": 6.707, "c": 12.305}, "sites": [["Sr", "4a", 0.2234, 0.2234, 0], ["Pd", "8b", -0.0057, 0.2491, 0.3754], ["S", "4a", 0.7553, 0.7553, 0], ["S", "8b", 0.1853, 0.2447, 0.7552]], "relaxed_in": "r²SCAN", "starting_structure": "a guess, made by putting other elements into a known structure and scaling its cell"}, "values": {"sites": {"Sr": {"Vzz_1e21_V_per_m2": -4.27, "asymmetry": 0.39, "isotope": "87Sr", "quadrupole_coupling_size_MHz": 31.5, "highest_NQR_line_MHz": 5.18}, "Pd": {"Vzz_1e21_V_per_m2": null}, "S1": {"Vzz_1e21_V_per_m2": 3.43, "asymmetry": 0.13, "Vzz_axis": "along c", "isotope": "33S", "quadrupole_coupling_size_MHz": 5.76, "highest_NQR_line_MHz": 2.89}, "S2": {"Vzz_1e21_V_per_m2": -7.49, "asymmetry": 0.17, "Vzz_axis": "at 86° to its shortest bond (to Pd)", "isotope": "33S", "quadrupole_coupling_size_MHz": 12.6, "highest_NQR_line_MHz": 6.32}}}, "ground_state": {"method": "r²SCAN", "program": "dft", "energy_above_hull_meV_per_atom": 97, "magnetic_order": "none"}, "notes_on_the_results": {"notes": ["In 10²¹ V/m², Vzz comes out as −1.61 (asymmetry 0.78) at Pd. That isn't given as a value, since it's what is left of large parts that cancel, on which our codes have disagreed.", "By Löwdin's projections, S1's p orbital along the axis of Vzz holds 1.43 electrons, and the two across it 1.52 each on average; S2's p orbital along the axis of Vzz holds 1.73 electrons, and the two across it 1.50 each on average. These counts move charge from anions to cations, so they compare only between sites with like neighbours, and to about 0.03 electron. In our tests such counts followed large changes of a gradient, but not always those of about 10%.", "The remaining notes are on the crystal's structure and ground state.", "The crystal's relaxation moved far from the starting structure."]}, "run_times": {"this_property": ["r²SCAN single point with electric field gradients (24 atoms, 64 k-points): 32 s on 4 vCPUs (AMD EPYC).", "r²SCAN single point (24 atoms, 64 k-points): 57 s on 4 vCPUs (AMD EPYC).", "Together these used 5.9 vCPU-minutes."]}}